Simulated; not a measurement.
{"formula": "SnPO3F", "space_group": "P2_1/c", "property": "point defect", "of": {"defect": "Sn vacancy"}, "method": {"name": "r²SCAN+rVV10 supercell at one k-point, searched from several starting structures in PBEsol, corrected for its size, and set against HSE06's band edges", "program": "VASP 6.6.1, with our DFT code for the band edges and the permittivity, and pydefect 0.10.1 for the correction", "known_error": "This sort of defect wasn't checked systematically, but donors' levels deeper than 0.1 eV were 0.4 eV from measured ones on average, and anion vacancies' 0.6 eV; formation energies were 0.5 eV off for Schottky and Frenkel pairs, nearly all in halides, and a like calculation of neutral oxygen vacancies was 0.8 eV off."}, "notes": ["Charges from +2 to −2 were calculated, in a supercell of 96 atoms whose images lie 10.3 Å apart. There, at one mean-value k-point, away from Γ, VASP relaxed 28 defect structures with PBEsol, and then, with r²SCAN+rVV10, the best at each charge that the defect held. A relaxation stops, often at its first step in the second functional, once it is predicted to gain under 4 meV more in the first or 8 meV in the second, and that gain is counted. One that runs out of steps may have up to 50 meV left. The size correction (after Kumagai and Oba) uses a static permittivity of 7.8 to 8.9 by axis.", "Only the nearest neighbours are listed, so longer bonds may be left out.", "The remaining notes are on the crystal's structure and ground state.", "The gap in r²SCAN+rVV10 is typically 20 to 30% too narrow, by our tests."], "caution": "Some of these results are doubtful; see the notes after them.", "structure": {"cell": {"a": 4.623, "b": 12.443, "c": 6.099, "beta": 98.1}, "sites": [["Sn", "4e", 0.0289, 0.1249, 0.2655], ["P", "4e", 0.4029, 0.6483, 0.8419], ["O", "4e", 0.2132, 0.7302, 0.7071], ["O", "4e", 0.2401, 0.5752, 0.9829], ["O", "4e", 0.3138, 0.1948, 0.5387], ["F", "4e", 0.4998, 0.5718, 0.6614]], "relaxed_in": "r²SCAN+rVV10", "starting_structure": "a calculated one from the Materials Project"}, "values": {"stable_charges": null, "transition_levels": null, "formation_energy_with_fermi_level_at_valence_band_top_eV": null, "formation_energy_with_fermi_level_in_mid_gap_eV": null}, "ground_state": {"method": "r²SCAN+rVV10", "program": "our DFT code", "energy_above_hull_meV_per_atom": 0, "magnetic_order": "none"}, "notes_on_the_results": {"notes": ["The band edges are HSE06's, by our DFT code, 4.5 eV apart. Aligned by the mean electrostatic potential, HSE06's valence-band top lies 0.41 eV below r²SCAN+rVV10's, and its conduction-band bottom 0.37 eV above r²SCAN+rVV10's, whose gap is 3.67 eV with the supercell's settings. These values leave out spin–orbit coupling, which narrows the ground state's gap by 0.02 eV. Unless it is said below, a deep level stays put while those edges move, so its depth changes by that edge's shift.", "The defect's levels aren't settled, since at a charge of +2 and +1 the whole cell rearranged. Started from the same rearrangement, the perfect supercell gains nothing that matters in PBEsol, so the rearrangement is the defect's own, and reaches too far for this cell.", "The study goes on without counting those runs of the defect, so none of the numbers below is settled. As the Fermi level rises through the gap, the defect's charge goes from 0 to −1, then −2. (0/−1) isn't settled: it comes out 0.55 eV above the valence-band top and 3.91 eV below the conduction-band bottom, but would move towards the trapped hole's level by as much as that one is too deep. The crossing (0/−2) doesn't depend on that, and lies 1.24 eV above the valence-band top. (−1/−2) lies 1.92 eV above the valence-band top and 2.53 eV below the conduction-band bottom: its hole traps itself on a single Sn (one with 4 O neighbours). That comes from the closed shell's own orbital, counted from the band edge, which avoids the self-interaction that spreads such a carrier. This level moves with that edge, so HSE06's shift is no part of its depth.", "At a charge of −2, its 3 nearest O (at first 2.14 to 2.20 Å away) move about 0.3 Å outwards. At a charge of 0, one Sn atom nearby moves 1.0 Å towards the site, and then has 5 O at 1.97 to 2.03 Å. At a charge of −1 the defect has the trapped hole. 57% of its orbital is on one Sn, with 24% in all on three O nearby. The Sn's 4 bonds to O, of 2.13 to 2.50 Å, shorten by between 0.04 and 0.34 Å. The Sn moves 0.32 Å relative to those neighbours. Farther out, one O at 3.06 Å moves most, by 0.55 Å inwards.", "Formation energy, not settled: 1.35 eV with the Fermi level in mid-gap (3.33 eV at the valence-band top and −3.11 eV at the conduction-band bottom), under the conditions of growth that favour the defect most, with a chemical potential, counted from the element at 0 K, of −0.49 eV for Sn, in equilibrium with solid SnP₂O₆F₂ from OQMD. Under the conditions that favour it least, it costs 0.49 eV more. Where the energy is below zero, the defect would form until it had moved the Fermi level.", "At a charge of −1 the defect can capture an electron from the conduction-band bottom, which frees 2.53 eV. Its luminescence isn't settled, since its levels aren't, so these numbers are only for information. The atoms then move, by 7.5 amu^½ Å in mass-weighted distance, and give 1.73 eV to phonons, so the emission peaks at 0.80 eV. Of that relaxation, 0.43 eV is the correction for the cell's size, mostly for the ions' polarisation beyond it. The motion and its forces are only those within the cell. By the forces that set off that motion, the phonons' mean energy is 61 meV, and so the Huang–Rhys factor is 28. That makes the band 0.76 eV wide at half its height in the cold, and 0.84 eV at 300 K. The two states' parabolas cross 0.09 eV up, which is the classical barrier to capture without light. Any error in HSE06's gap passes into these energies.", "At a charge of +2, +1 and 0 at least one starting structure didn't settle, or rearranged the whole cell, and is left out. At a charge of 0 or above, the vacancy's holes can bond the anions around it in many ways. So further starting structures brought those anions together, or moved one towards the empty site. The most promising new structures, if any, were also relaxed in r²SCAN+rVV10, and count where it finds them clearly lower. A still lower one isn't ruled out.", "These further numbers aren't settled. States at a charge of +2 and +1 aren't counted, since the whole cell rearranged. If they are counted, then by r²SCAN+rVV10's own states, at +2, +1, 0, −1 and −2, without the trapped one, (+2/0) lies 1.14 eV above the valence-band top, and the uncounted state at a charge of +1 misses being stable by 0.44 eV."]}, "run_times": {"this_property": ["Our DFT code, r²SCAN single point (24 atoms, 24 k-points): 14 s on 4 vCPUs (AMD EPYC).", "Our DFT code, r²SCAN single point (24 atoms, 112 k-points): 11 s on 16 vCPUs (AMD EPYC).", "Our DFT code, r²SCAN single point with band energies, 3 runs (24 atoms): from 7 s (24 k-points, bands at 24 k-points) to 13 s (56 k-points, bands at 4 k-points) on 16 vCPUs (AMD EPYC), summing to 33 s.", "Our DFT code, HSE06 single point with band energies (24 atoms, 18 k-points, bands at 1 k-point): 2.1 min on 16 vCPUs (AMD EPYC).", "Our DFT code, r²SCAN DFPT Γ-point phonons, permittivity and Born charges with their ground state (24 atoms, 24 k-points, further k-points of its own for the field's response): 65 s on 16 vCPUs (AMD EPYC).", "pydefect, finite-size charge corrections, 37 runs: 2 to 4 s each on 4 vCPUs, summing to 1.9 min.", "Its runs, timed or not, include those on the perfect crystal, and any on an element, but not those behind its hull of competing phases."]}}